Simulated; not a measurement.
{"material": "TiCr₂ on Ge(001)", "family": "metallic compounds on silicon and germanium", "design": {"semiconductor": "Ge", "face": "(001)", "contact": "TiCr2"}, "name": "TiCr₂ on Ge(001)", "semiconductor": "Ge", "semiconductor_face": "(001)", "contact": "TiCr2", "contact_structure": "relaxed from COD 1525361", "contact_space_group": "P6_3/mmc", "spin": "none, so any magnetic order is left out", "terminating_element": null, "segregated_element": null, "method": "Periodic cells of alternating semiconductor and contact, each with two interfaces and its own orientation of the contact, which takes the strain. The learned potential PET-MAD chose each cell's endings and arrangement. Our DFT code then relaxed all but the semiconductor's middle in r²SCAN (PAW, 480 eV). A barrier joins r²SCAN's Fermi level to the bulk's HSE06 band edges through the electrostatic potential in that middle, with spin–orbit coupling in the valence edge. It and the interface energy are means of the cell's two interfaces. The interface energy is against the bulk semiconductor and the strained contact, whose strain energy is the learned potential's, at the chemical potentials given, which are in the middle of any range that is left free, and against the pure element for any added atoms. That with no reservoir has each cell at the potentials that favour it least, of those that the two crystals allow. A relaxation has settled once its forces are under 0.12 eV/Å and the next step promises under 0.03 eV, or once they are under 0.35 eV/Å and two steps have gained under 0.03 eV.", "check_against_measurements": {"summary": "This method failed its comparison with measurements on such contacts. Against published barriers of 12 compound contacts on Si and Ge, half of them sputtered nitrides and most with one reading, it was 0.30 eV off (root mean square). The difference between two contacts was 0.36 eV off, which is worse than the 0.26 eV of predicting none, and had the right sign in only 7 of 18 pairs that differ by 0.2 eV or more. Three of the nitrides, including the worst miss, had an amorphous layer at the interface, which the calculation lacks, but it fails without them too. SiGe and interface energies are unchecked. So these values are this method's, and aren't known to be a real contact's.", "properties": {}}, "known_limit": "In the comparison with measurements, six of the seven contacts on Ge whose electron barriers were calculated under 0.35 eV measure 0.49 to 0.60 eV. So a low calculated electron barrier on Ge, or a high one for holes, is probably not a real contact's.", "notes": ["every interface is clean and at 0 K; the search lets the outer 3 to 4 Å of each crystal mix, which for a reactive metal can take up most or all of the contact, as that may be only 11 Å thick", "the search is short and can miss the lowest arrangement, and the barriers have no image lowering or band bending", "the k-mesh is shifted to leave out the zone's centre, so states at a band's very edge aren't sampled; a negative barrier means that the Fermi level lies in the band, and its size is rough", "VASP supplied the band edges' small steps from the k-mesh to the true extrema, and the spin–orbit shift"], "caution": "Some of these results are doubtful; see the notes after them.", "electron_barrier_eV": 0.5, "hole_barrier_eV": 0.15, "hse06_band_gap_eV": 0.65, "interface_energy_J_per_m2": 0.45, "interface_energy_with_no_reservoir_J_per_m2": 0.51, "values_are": "means over the cells", "cells_without_a_result": 0, "barrier_standard_error_eV": 0.23, "barrier_standard_error_is": "from the difference between a cell's two interfaces", "chemical_potentials_against_the_elements_eV": {"Ge": 0.0, "Ti": -0.12, "Cr": -0.06}, "cells": [{"contact_face": "(0001)", "contact_strains_percent": [-0.8, -4.5], "area_angstrom2": 96.6, "formula": "Cr80Ge92Ti47", "electron_barrier_eV": 0.5, "hole_barrier_eV": 0.15, "interface_energy_J_per_m2": 0.45, "rough_electron_barriers_at_the_semiconductors_upper_and_lower_faces_from_the_field_in_its_middle_eV": [0.27, 0.73], "depth_of_the_deepest_atom_whose_bonding_differs_from_the_bulks_angstrom": 4.4, "k_mesh": [4, 2, 1], "largest_force_eV_per_angstrom": 0.064, "relaxation_settled": true, "thickest_mixed_layer_angstrom": 2.9, "contact_atoms": 127, "contact_atoms_over_3.6_angstrom_from_the_semiconductors": 87, "structure_from_the_learned_potential": {"lattice_angstrom": [[-8.027, 0.0, 0.0], [-4.013, -12.04, 0.0], [1.787, -2.068, 37.595]], "species": ["Cr", "Cr", "Cr", "Cr", "Cr", "Cr", "Cr", "Cr", "Cr", "Cr", "Cr", "Cr", "Cr", "Cr", "Cr", "Ti", "Ti", "Ti", "Ti", "Ti", "Ge", "Cr", "Cr", "Cr", "Cr", "Ti", "Ti", "Ti", "Ti", "Ti", "Ge", "Ge", "Ge", "Ge", "Ge", "Ge", "Ge", "Ge", "Ge", "Ti", "Ge", "Ge", "Ge", "Ge", "Ge", "Ge", "Ge", "Ge", "Ge", "Ge", "Ge", "Ge", "Ge", "Ge", "Ge", "Ge", "Ge", "Ge", "Ge", "Ge", "Ge", "Ge", "Ge", "Ge", "Ge", "Ge", "Ge", "Ge", "Ge", "Ge", "Ge", "Ge", "Ge", "Ge", "Ge", "Ge", "Ge", "Ge", "Ge", "Ge", "Ge", "Ge", "Ge", "Ge", "Ge", "Ge", "Ge", "Ge", "Ge", "Ge", "Ge", "Ge", "Ge", "Ge", "Ge", "Ge", "Ge", "Ge", "Ge", "Ge", "Ge", "Ge", "Ge", "Ge", "Ge", "Ge", "Ge", "Ti", "Ge", "Ge", "Ge", "Ge", "Ge", "Ge", "Ge", "Ge", "Cr", "Ge", "Ge", "Ge", "Ge", "Ge", "Ge", "Ge", "Ti", "Ti", "Ti", "Ti", "Ti", "Cr", "Cr", "Cr", "Cr", "Cr", "Cr", "Cr", "Cr", "Cr", "Cr", "Cr", "Cr", "Cr", "Cr", "Cr", "Ti", "Ti", "Ti", "Ti", "Ti", "Cr", "Cr", "Cr", "Cr", "Cr", "Ti", "Ti", "Ti", "Ti", "Ti", "Cr", "Cr", "Cr", "Cr", "Cr", "Cr", "Cr", "Cr", "Cr", "Cr", "Cr", "Cr", "Cr", "Cr", "Cr", "Ti", "Ti", "Ti", "Ti", "Ti", "Cr", "Cr", "Cr", "Cr", "Cr", "Ti", "Ti", "Ti", "Ti", "Ti", "Cr", "Cr", "Cr", "Cr", "Cr", "Cr", "Cr", "Cr", "Cr", "Cr", "Cr", "Cr", "Cr", "Cr", "Cr", "Ti", "Ti", "Ti", "Ti", "Ti", "Cr", "Cr", "Cr", "Cr", "Cr", "Ti", "Ti", "Ti", "Ti", "Ti"], "cartesian_positions_angstrom": [[-8.363, -3.459, -12.804], [-6.375, -2.252, -12.847], [-0.352, -1.057, -12.816], [-4.328, -0.992, -12.82], [-8.371, -10.656, -12.712], [-4.337, -3.485, -12.744], [-4.394, -10.647, -12.692], [-2.402, -4.664, -12.683], [-10.436, -9.445, -12.671], [-6.39, -11.866, -12.707], [-8.371, -5.921, -12.65], [-4.359, -5.844, -12.651], [-4.384, -8.289, -12.627], [-6.415, -7.073, -12.62], [-8.386, -8.249, -12.599], [-10.414, -11.862, -11.501], [-2.332, -2.213, -11.36], [-6.345, -4.631, -11.238], [-2.402, -7.087, -11.128], [-6.408, -9.512, -11.136], [-8.975, -4.554, -10.613], [-4.998, -2.114, -10.766], [-4.999, -12.024, -10.59], [-9.139, -9.581, -10.5], [-5.048, -7.102, -10.546], [-7.578, -2.201, -10.544], [-7.784, -11.881, -10.331], [-3.721, -9.561, -10.226], [-3.758, -4.596, -10.149], [-7.759, -7.067, -10.104], [-10.2, -11.666, -8.959], [-1.938, -5.763, -8.683], [-5.812, -5.705, -8.784], [-5.875, -3.09, -8.827], [-6.013, -10.927, -8.63], [-3.439, -2.095, -8.964], [-1.097, -2.081, -8.582], [-5.915, -8.447, -8.569], [-9.916, -8.288, -8.58], [-7.808, -4.394, -8.043], [-4.039, -4.046, -7.108], [-8.116, -11.928, -7.39], [-4.046, -11.929, -7.29], [-3.926, -8.127, -7.099], [-7.94, -8.078, -7.074], [-1.602, -3.887, -6.495], [-7.977, -5.962, -5.762], [-7.961, -1.988, -5.79], [-4.043, -6.096, -5.677], [-4.074, -1.902, -5.73], [-8.039, -10.09, -5.685], [-3.995, -10.074, -5.634], [-6.02, -10.033, -4.257], [-6.02, -6.02, -4.257], [-10.033, -10.033, -4.257], [-2.007, -6.02, -4.257], [-2.007, -2.007, -4.257], [-6.02, -2.007, -4.257], [-6.02, -8.027, -2.838], [-6.02, -4.013, -2.838], [-10.033, -8.027, -2.838], [-2.007, -4.013, -2.838], [-2.007, 0.0, -2.838], [-6.02, 0.0, -2.838], [-4.013, -12.04, -1.419], [-4.013, -8.027, -1.419], [-8.027, -12.04, -1.419], [-8.027, -8.027, -1.419], [-8.027, -4.013, -1.419], [-4.013, -4.013, -1.419], [-4.013, -10.033, 0.0], [-4.013, -6.02, 0.0], [-8.027, -10.033, 0.0], [-8.027, -6.02, 0.0], [-8.027, -2.007, 0.0], [-4.013, -2.007, 0.0], [-6.02, -2.007, 1.419], [-10.033, -10.033, 1.419], [-2.007, -2.007, 1.419], [-6.02, -10.033, 1.419], [-6.02, -6.02, 1.419], [-2.007, -6.02, 1.419], [-6.02, 0.0, 2.838], [-10.033, -8.027, 2.838], [-2.007, 0.0, 2.838], [-6.02, -8.027, 2.838], [-6.02, -4.013, 2.838], [-2.007, -4.013, 2.838], [-4.013, -4.013, 4.257], [-8.027, -12.04, 4.257], [-8.027, -4.013, 4.257], [-4.013, -12.04, 4.257], [-4.013, -8.027, 4.257], [-8.027, -8.027, 4.257], [-4.073, -1.995, 5.751], [-8.158, -10.049, 5.664], [-8.021, -2.023, 5.723], [-3.974, -10.034, 5.61], [-4.014, -6.022, 5.715], [-7.982, -5.999, 5.653], [-6.006, -10.096, 6.927], [-2.024, -1.983, 7.152], [-9.957, -6.008, 7.116], [-6.034, -6.013, 7.172], [-6.071, -1.99, 7.268], [-10.2, -9.877, 7.245], [-1.604, 0.007, 8.525], [-7.975, -10.149, 8.584], [-1.958, -4.019, 8.578], [-6.043, -8.13, 8.562], [-8.77, -7.584, 8.76], [-3.405, -7.882, 8.756], [-6.008, -4.041, 8.713], [-10.263, -11.957, 8.713], [-4.526, -1.852, 10.584], [-8.553, -4.289, 10.617], [-4.386, -11.707, 10.607], [-3.35, -4.305, 10.622], [-7.036, -11.517, 10.636], [-7.288, -1.881, 10.678], [-7.294, -6.629, 10.691], [-4.616, -6.614, 10.706], [-3.384, -9.413, 10.726], [-8.672, -9.208, 10.793], [-9.998, -6.823, 11.264], [-5.97, -9.099, 11.27], [-1.879, -1.876, 11.312], [-5.952, -4.267, 11.275], [-9.85, -11.563, 11.285], [-1.913, -4.328, 12.768], [-3.908, -3.08, 12.783], [-3.956, -7.924, 12.798], [-3.872, -0.72, 12.791], [-7.957, -7.939, 12.805], [-5.868, -1.908, 12.804], [-5.861, -11.539, 12.814], [-7.897, -0.71, 12.825], [-7.956, -3.13, 12.816], [-7.981, -5.5, 12.817], [-5.933, -6.715, 12.837], [-3.915, -5.521, 12.834], [-9.959, -9.149, 12.852], [-3.928, -10.389, 12.88], [-7.893, -10.348, 12.878], [-9.95, -6.736, 14.306], [-5.926, -4.305, 14.296], [-1.904, -1.913, 14.317], [-9.909, -11.552, 14.324], [-5.927, -9.126, 14.325], [-3.257, -4.322, 14.785], [-7.26, -1.912, 14.792], [-7.248, -11.541, 14.811], [-3.256, -9.141, 14.814], [-7.276, -6.718, 14.789], [-4.588, -1.913, 15.315], [-4.588, -11.544, 15.347], [-8.611, -9.13, 15.337], [-4.606, -6.721, 15.319], [-8.621, -4.322, 15.31], [-2.574, -0.728, 16.826], [-10.598, -10.362, 16.847], [-6.593, -7.95, 16.837], [-2.58, -5.55, 16.822], [-6.592, -3.138, 16.812], [-8.634, -1.91, 16.825], [-8.631, -11.538, 16.837], [-4.622, -9.13, 16.84], [-8.637, -6.726, 16.826], [-4.625, -4.317, 16.815], [-2.579, -3.094, 16.815], [-6.585, -0.684, 16.833], [-6.589, -10.311, 16.846], [-10.606, -7.909, 16.832], [-6.595, -5.498, 16.819], [-4.595, -1.906, 18.336], [-4.594, -11.538, 18.364], [-8.608, -9.132, 18.368], [-4.597, -6.73, 18.349], [-8.612, -4.32, 18.335], [-3.254, -4.319, 18.828], [-7.266, -1.907, 18.834], [-7.267, -11.537, 18.851], [-3.253, -9.133, 18.857], [-7.268, -6.728, 18.845], [-1.904, -1.903, 19.328], [-9.934, -11.532, 19.351], [-5.92, -9.134, 19.359], [-9.933, -6.731, 19.341], [-5.92, -4.32, 19.315], [-3.931, -0.712, 20.843], [-3.934, -10.356, 20.884], [-7.943, -7.959, 20.884], [-3.931, -5.562, 20.838], [-7.945, -3.137, 20.826], [-5.904, -1.896, 20.829], [-5.904, -11.53, 20.872], [-9.917, -9.131, 20.884], [-5.903, -6.737, 20.859], [-1.887, -4.319, 20.834], [-3.928, -3.081, 20.818], [-7.944, -0.668, 20.863], [-7.945, -10.306, 20.888], [-3.93, -7.918, 20.874], [-7.943, -5.507, 20.841], [-1.898, -1.891, 22.348], [-9.944, -11.519, 22.398], [-5.922, -9.145, 22.415], [-9.933, -6.742, 22.379], [-5.916, -4.323, 22.306], [-3.246, -4.325, 22.82], [-7.273, -1.896, 22.85], [-7.269, -11.52, 22.902], [-3.257, -9.14, 22.922], [-7.264, -6.741, 22.894], [-4.598, -1.882, 23.278], [-4.604, -11.527, 23.417], [-8.616, -9.133, 23.43], [-4.587, -6.753, 23.362], [-8.603, -4.323, 23.311]]}, "structure_relaxed_in_r2scan": {"lattice_angstrom": [[-8.027, 0.0, 0.0], [-4.013, -12.04, 0.0], [1.8, -2.071, 37.629]], "species": ["Cr", "Cr", "Cr", "Cr", "Cr", "Cr", "Cr", "Cr", "Cr", "Cr", "Cr", "Cr", "Cr", "Cr", "Cr", "Ti", "Ti", "Ti", "Ti", "Ti", "Ge", "Cr", "Cr", "Cr", "Cr", "Ti", "Ti", "Ti", "Ti", "Ti", "Ge", "Ge", "Ge", "Ge", "Ge", "Ge", "Ge", "Ge", "Ge", "Ti", "Ge", "Ge", "Ge", "Ge", "Ge", "Ge", "Ge", "Ge", "Ge", "Ge", "Ge", "Ge", "Ge", "Ge", "Ge", "Ge", "Ge", "Ge", "Ge", "Ge", "Ge", "Ge", "Ge", "Ge", "Ge", "Ge", "Ge", "Ge", "Ge", "Ge", "Ge", "Ge", "Ge", "Ge", "Ge", "Ge", "Ge", "Ge", "Ge", "Ge", "Ge", "Ge", "Ge", "Ge", "Ge", "Ge", "Ge", "Ge", "Ge", "Ge", "Ge", "Ge", "Ge", "Ge", "Ge", "Ge", "Ge", "Ge", "Ge", "Ge", "Ge", "Ge", "Ge", "Ge", "Ge", "Ge", "Ge", "Ti", "Ge", "Ge", "Ge", "Ge", "Ge", "Ge", "Ge", "Ge", "Cr", "Ge", "Ge", "Ge", "Ge", "Ge", "Ge", "Ge", "Ti", "Ti", "Ti", "Ti", "Ti", "Cr", "Cr", "Cr", "Cr", "Cr", "Cr", "Cr", "Cr", "Cr", "Cr", "Cr", "Cr", "Cr", "Cr", "Cr", "Ti", "Ti", "Ti", "Ti", "Ti", "Cr", "Cr", "Cr", "Cr", "Cr", "Ti", "Ti", "Ti", "Ti", "Ti", "Cr", "Cr", "Cr", "Cr", "Cr", "Cr", "Cr", "Cr", "Cr", "Cr", "Cr", "Cr", "Cr", "Cr", "Cr", "Ti", "Ti", "Ti", "Ti", "Ti", "Cr", "Cr", "Cr", "Cr", "Cr", "Ti", "Ti", "Ti", "Ti", "Ti", "Cr", "Cr", "Cr", "Cr", "Cr", "Cr", "Cr", "Cr", "Cr", "Cr", "Cr", "Cr", "Cr", "Cr", "Cr", "Ti", "Ti", "Ti", "Ti", "Ti", "Cr", "Cr", "Cr", "Cr", "Cr", "Ti", "Ti", "Ti", "Ti", "Ti"], "cartesian_positions_angstrom": [[-8.364, -3.44, -12.857], [-6.377, -2.248, -12.887], [-0.348, -1.049, -12.855], [-4.333, -0.994, -12.848], [-8.369, -10.678, -12.731], [-4.344, -3.49, -12.802], [-4.393, -10.647, -12.731], [-2.406, -4.67, -12.739], [-10.429, -9.469, -12.702], [-6.392, -11.869, -12.732], [-8.382, -5.936, -12.699], [-4.36, -5.861, -12.701], [-4.384, -8.299, -12.655], [-6.406, -7.082, -12.664], [-8.393, -8.261, -12.638], [-10.408, -11.862, -11.517], [-2.341, -2.226, -11.434], [-6.356, -4.642, -11.351], [-2.418, -7.116, -11.205], [-6.427, -9.529, -11.175], [-8.952, -4.53, -10.685], [-5.01, -2.127, -10.853], [-4.974, -12.0, -10.64], [-9.127, -9.61, -10.555], [-5.077, -7.107, -10.587], [-7.583, -2.174, -10.601], [-7.788, -11.895, -10.307], [-3.752, -9.598, -10.264], [-3.749, -4.657, -10.279], [-7.792, -7.074, -10.2], [-10.329, -11.734, -8.993], [-1.873, -5.875, -8.858], [-5.918, -5.699, -8.857], [-5.89, -3.193, -8.939], [-5.909, -10.944, -8.622], [-3.473, -2.171, -9.054], [-1.089, -1.82, -8.678], [-5.97, -8.455, -8.594], [-9.862, -8.415, -8.562], [-7.898, -4.226, -7.816], [-4.716, -3.943, -6.726], [-8.096, -11.851, -7.412], [-3.986, -12.004, -7.085], [-3.936, -8.117, -7.165], [-7.925, -8.009, -7.01], [-2.378, -3.902, -7.463], [-8.011, -5.852, -5.744], [-7.985, -2.252, -5.801], [-4.031, -6.12, -5.676], [-4.05, -1.757, -5.672], [-8.029, -10.059, -5.695], [-3.998, -10.026, -5.623], [-6.02, -10.033, -4.257], [-6.02, -6.02, -4.257], [-10.033, -10.033, -4.257], [-2.007, -6.02, -4.257], [-2.007, -2.007, -4.257], [-6.02, -2.007, -4.257], [-6.02, -8.027, -2.838], [-6.02, -4.013, -2.838], [-10.033, -8.027, -2.838], [-2.007, -4.013, -2.838], [-2.007, 0.0, -2.838], [-6.02, 0.0, -2.838], [-4.013, -12.04, -1.419], [-4.013, -8.027, -1.419], [-8.027, -12.04, -1.419], [-8.027, -8.027, -1.419], [-8.027, -4.013, -1.419], [-4.013, -4.013, -1.419], [-4.013, -10.033, 0.0], [-4.013, -6.02, 0.0], [-8.027, -10.033, 0.0], [-8.027, -6.02, 0.0], [-8.027, -2.007, 0.0], [-4.013, -2.007, 0.0], [-6.02, -2.007, 1.419], [-10.033, -10.033, 1.419], [-2.007, -2.007, 1.419], [-6.02, -10.033, 1.419], [-6.02, -6.02, 1.419], [-2.007, -6.02, 1.419], [-6.02, 0.0, 2.838], [-10.033, -8.027, 2.838], [-2.007, 0.0, 2.838], [-6.02, -8.027, 2.838], [-6.02, -4.013, 2.838], [-2.007, -4.013, 2.838], [-4.013, -4.013, 4.257], [-8.027, -12.04, 4.257], [-8.027, -4.013, 4.257], [-4.013, -12.04, 4.257], [-4.013, -8.027, 4.257], [-8.027, -8.027, 4.257], [-4.085, -1.995, 5.745], [-8.096, -10.06, 5.629], [-8.033, -2.02, 5.71], [-4.003, -10.026, 5.649], [-4.015, -6.034, 5.718], [-7.966, -5.991, 5.631], [-6.026, -10.148, 6.996], [-2.033, -2.001, 7.137], [-9.941, -5.961, 7.051], [-6.047, -5.981, 7.16], [-6.093, -2.01, 7.253], [-10.11, -9.986, 7.162], [-1.573, -0.069, 8.57], [-8.038, -10.207, 8.578], [-1.922, -4.019, 8.589], [-6.48, -8.05, 8.526], [-9.25, -7.775, 8.612], [-3.865, -7.966, 8.916], [-6.031, -4.031, 8.756], [-10.244, -12.071, 8.795], [-4.552, -1.881, 10.633], [-8.55, -4.324, 10.628], [-4.354, -11.732, 10.629], [-3.306, -4.296, 10.63], [-7.017, -11.498, 10.629], [-7.274, -1.905, 10.758], [-7.283, -6.642, 10.689], [-4.613, -6.537, 10.753], [-3.367, -9.462, 10.789], [-8.646, -9.221, 10.807], [-9.969, -6.816, 11.301], [-5.932, -9.121, 11.299], [-1.873, -1.875, 11.326], [-5.948, -4.255, 11.332], [-9.841, -11.562, 11.341], [-1.903, -4.321, 12.783], [-3.892, -3.089, 12.799], [-3.944, -7.93, 12.83], [-3.866, -0.713, 12.794], [-7.929, -7.937, 12.8], [-5.857, -1.884, 12.868], [-5.864, -11.548, 12.808], [-7.91, -0.692, 12.844], [-7.965, -3.132, 12.849], [-7.965, -5.519, 12.827], [-5.927, -6.727, 12.859], [-3.906, -5.526, 12.852], [-9.938, -9.149, 12.866], [-3.942, -10.39, 12.906], [-7.88, -10.333, 12.896], [-9.942, -6.734, 14.312], [-5.92, -4.306, 14.308], [-1.903, -1.904, 14.315], [-9.904, -11.535, 14.335], [-5.92, -9.124, 14.332], [-3.244, -4.316, 14.805], [-7.254, -1.91, 14.811], [-7.236, -11.54, 14.838], [-3.248, -9.132, 14.845], [-7.264, -6.714, 14.824], [-4.576, -1.904, 15.318], [-4.583, -11.536, 15.342], [-8.594, -9.127, 15.335], [-4.591, -6.715, 15.327], [-8.607, -4.32, 15.308], [-2.555, -0.722, 16.832], [-10.584, -10.356, 16.849], [-6.574, -7.947, 16.844], [-2.564, -5.546, 16.824], [-6.576, -3.132, 16.818], [-8.626, -1.907, 16.822], [-8.625, -11.538, 16.842], [-4.615, -9.123, 16.849], [-8.629, -6.73, 16.828], [-4.621, -4.309, 16.819], [-2.559, -3.088, 16.823], [-6.568, -0.678, 16.837], [-6.571, -10.305, 16.851], [-10.588, -7.901, 16.842], [-6.577, -5.491, 16.831], [-4.586, -1.901, 18.339], [-4.583, -11.533, 18.361], [-8.595, -9.132, 18.367], [-4.587, -6.723, 18.35], [-8.606, -4.317, 18.334], [-3.248, -4.317, 18.819], [-7.257, -1.903, 18.831], [-7.253, -11.533, 18.854], [-3.241, -9.128, 18.86], [-7.258, -6.722, 18.848], [-1.902, -1.898, 19.323], [-9.929, -11.533, 19.346], [-5.914, -9.131, 19.355], [-9.928, -6.731, 19.337], [-5.922, -4.317, 19.316], [-3.928, -0.71, 20.848], [-3.928, -10.354, 20.883], [-7.933, -7.961, 20.877], [-3.929, -5.557, 20.827], [-7.943, -3.13, 20.825], [-5.89, -1.897, 20.829], [-5.891, -11.532, 20.873], [-9.9, -9.132, 20.879], [-5.897, -6.738, 20.859], [-1.879, -4.315, 20.825], [-3.924, -3.084, 20.814], [-7.937, -0.665, 20.856], [-7.938, -10.307, 20.883], [-3.928, -7.914, 20.87], [-7.945, -5.507, 20.834], [-1.896, -1.89, 22.355], [-9.934, -11.524, 22.399], [-5.915, -9.144, 22.419], [-9.929, -6.742, 22.366], [-5.913, -4.322, 22.305], [-3.233, -4.321, 22.806], [-7.264, -1.888, 22.842], [-7.257, -11.528, 22.904], [-3.245, -9.142, 22.916], [-7.261, -6.74, 22.898], [-4.584, -1.882, 23.286], [-4.595, -11.533, 23.416], [-8.604, -9.142, 23.42], [-4.58, -6.752, 23.346], [-8.588, -4.318, 23.3]]}}], "notes_on_the_results": {"notes": ["at electron barriers under 0.28 eV the Fermi level is inside r²SCAN's own conduction band, whose electrons may hold the barrier up", "at hole barriers under 0.02 eV the Fermi level is inside r²SCAN's own valence band, whose holes may hold the barrier up", "in its cell the two crystals have mixed, so the interface isn't abrupt: the barrier there is that of the mixed layer found, and not of the contact's own crystal and face, and the interface energy includes the heat of that reaction, as far as this thin cell and short search let it go", "the search could add or remove atoms at the chemical potentials given, as if from a reservoir, and the interface energy includes what that gained; had the two crystals been their only source, with pure elements left over, the same cells would give 0.51 J/m², or less if those elements reacted in turn"]}, "run_times": ["structure search with the learned potential PET-MAD (219 atoms): 1,141 s on 16 vCPUs (Intel Xeon).", "r²SCAN relaxation in our DFT code (219 atoms): 729 s on 60 vCPUs (AMD EPYC).", "r²SCAN single point in our DFT code (219 atoms): 879 s on 60 vCPUs (Intel Xeon)."]}